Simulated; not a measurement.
{"material": "amorphous Lu₀.₆Y₀.₄O₁.₅ on GaN", "family": "amorphous insulators on GaN and silicon carbide", "design": {"channel": "GaN", "host": "Lu", "guest": "Y", "share": 0.4, "nitrogen": 0}, "what": "one cell of amorphous Lu₀.₆Y₀.₄O₁.₅", "formula": "Lu24Y16O60", "method": "Quenched from the melt with the learned potential PET-MAD, which also gave the vibrations, and relaxed with its cell in r²SCAN (our DFT code). The gap with vibrations is from one snapshot, so its difference from the gap at rest is noisy. A gap is at Γ. It passes over one filled level for every 20 anions, and up to as many empty ones that are spread over fewer than ten atoms. The optical permittivity is from r²SCAN in VASP.", "check_against_measurements": {"summary": "Barriers for holes were compared with 18 photoemission values from three groups, mostly of simple oxides on GaN. A change of insulator within one group's values was 0.63 eV off, against 1.03 eV for predicting no change, but among the metal oxides alone it was hardly better than predicting no change. Barriers for electrons failed the same check (1.6 eV off, no better than no change), and oxynitrides, the interface's own dipole and the other properties are unchecked.", "properties": {"barrier for holes": {"bar": "missed, with an error in a change of 0.63 eV, where 0.5 was allowed and predicting no change gives 1.03", "least_change_taken_as_resolved": "0.65 eV"}}, "failed": {"barrier for electrons": "an error in a change of 1.63 eV, against a bar of 0.50 and 1.60 for predicting no change"}}, "known_limit": "Against 12 measured cases on GaN and SiC, ten of this method's conduction edges were within about 0.8 eV, as often high as low. MgO's was about 3 eV too low, and that of an oxide of Al and Ti 1.5 eV too high. So a change in the barrier for electrons between insulators was no better than predicting none.", "caveats": ["By our own rule, a cell is partly crystallised if its cations' strongest Bragg peak is over half a perfect crystal's. Glassy ones have 0.15 to 0.4 of it, and some lie between.", "The hybrid's gaps of these glasses can miss those of real films by about 2 eV either way. Silica's is 9.9 eV against a measured 8.9 (Afanas'ev and Stesmans, 2000), and MgO's barriers on GaN are 2.3 eV for holes and 0.1 for electrons, against a measured 1.2 and 2.8 (Supardan and colleagues, 2019)."], "quench_ps": 13.8, "partly_crystallised": false, "density_g_cm3": 7.386, "optical_permittivity_zz": 3.696, "gap_ev": {"r2scan": 4.044, "hse06": 5.143, "dielectric_dependent_pbe0": 6.063, "dielectric_dependent_pbe0_with_vibrations": 5.85}, "cations": {"Lu": {"anions_around": 5.833, "median_bond_angstrom": 2.233}, "Y": {"anions_around": 6.062, "median_bond_angstrom": 2.275}}, "largest_force_left_ev_angstrom": 0.021, "structure_from_learned_potential": {"lattice_angstrom": [[11.433, 0.0, 0.0], [0.0, 11.433, 0.0], [0.0, 0.0, 11.433]], "sites_fractional": [["O", 0.6749, 0.2961, 0.4902], ["Lu", 0.5391, 0.3722, 0.3747], ["Lu", 0.5969, 0.6507, 0.6936], ["O", 0.4252, 0.4499, 0.5011], ["Lu", 0.5406, 0.1636, 0.5916], ["O", 0.9941, 0.7501, 0.6087], ["Y", 0.8721, 0.6546, 0.8994], ["Lu", 0.1713, 0.7973, 0.9873], ["O", 0.9936, 0.3812, 0.595], ["Y", 0.3074, 0.3427, 0.6071], ["Lu", 0.4961, 0.1554, 0.8671], ["O", 0.329, 0.389, 0.2233], ["O", 0.7996, 0.3107, 0.1542], ["O", 0.8367, 0.1429, 0.9726], ["O", 0.1714, 0.3255, 0.4432], ["Lu", 0.2923, 0.5626, 0.1687], ["O", 0.0355, 0.1767, 0.7605], ["O", 0.2782, 0.0423, 0.3384], ["Lu", 0.7811, 0.1498, 0.4079], ["O", 0.8669, 0.9511, 0.7972], ["O", 0.8694, 0.1159, 0.5798], ["Lu", 0.7923, 0.3572, 0.9679], ["O", 0.2993, 0.8193, 0.475], ["O", 0.2201, 0.71, 0.835], ["O", 0.5065, 0.8858, 0.3341], ["O", 0.4266, 0.2149, 0.4365], ["O", 0.1316, 0.8427, 0.2928], ["O", 0.2209, 0.1638, 0.6155], ["O", 0.7596, 0.585, 0.6362], ["Lu", 0.2751, 0.2421, 0.3207], ["Y", 0.8, 0.4097, 0.598], ["Y", 0.8011, 0.4942, 0.2371], ["O", 0.3804, 0.6681, 0.2882], ["O", 0.6028, 0.2796, 0.9744], ["O", 0.9855, 0.5504, 0.8], ["O", 0.0679, 0.9773, 0.4886], ["Y", 0.5828, 0.8862, 0.5177], ["O", 0.4072, 0.5225, 0.028], ["Lu", 0.2728, 0.0036, 0.5294], ["Y", 0.834, 0.1493, 0.771], ["O", 0.5776, 0.689, 0.4871], ["O", 0.5409, 0.5296, 0.8211], ["O", 0.7887, 0.6894, 0.2763], ["Y", 0.8278, 0.6802, 0.4799], ["Lu", 0.0441, 0.4779, 0.4234], ["O", 0.9658, 0.1761, 0.3525], ["Y", 0.9857, 0.752, 0.2038], ["Lu", 0.4528, 0.3406, 0.0813], ["Lu", 0.4778, 0.8912, 0.0282], ["O", 0.3494, 0.2269, 0.9784], ["Lu", 0.0731, 0.0253, 0.297], ["Y", 0.1217, 0.6231, 0.6985], ["O", 0.5403, 0.254, 0.2247], ["Lu", 0.032, 0.3687, 0.8023], ["O", 0.6297, 0.0608, 0.469], ["O", 0.442, 0.7482, 0.9054], ["Y", 0.9936, 0.2834, 0.1594], ["Y", 0.5906, 0.7028, 0.2846], ["O", 0.3699, 0.0037, 0.8774], ["O", 0.8291, 0.3391, 0.7815], ["O", 0.1553, 0.1648, 0.1804], ["O", 0.6453, 0.0998, 0.7429], ["Y", 0.5888, 0.6213, 0.9834], ["Lu", 0.5192, 0.0769, 0.3094], ["O", 0.1488, 0.6653, 0.1152], ["O", 0.4324, 0.2496, 0.7197], ["Lu", 0.9272, 0.9271, 0.6153], ["O", 0.5619, 0.8356, 0.7021], ["Lu", 0.1165, 0.7754, 0.4661], ["Lu", 0.2004, 0.0806, 0.7902], ["Y", 0.6795, 0.1424, 0.0951], ["Lu", 0.3246, 0.8551, 0.2849], ["Lu", 0.3602, 0.5691, 0.8406], ["Lu", 0.6815, 0.914, 0.8145], ["O", 0.7734, 0.5396, 0.0211], ["O", 0.2196, 0.452, 0.7515], ["O", 0.6089, 0.5071, 0.2612], ["O", 0.7037, 0.7267, 0.8563], ["Lu", 0.374, 0.844, 0.7503], ["O", 0.4392, 0.9992, 0.6029], ["O", 0.4552, 0.0531, 0.1329], ["Y", 0.0442, 0.1996, 0.5443], ["O", 0.2987, 0.881, 0.0974], ["O", 0.0041, 0.4457, 0.2436], ["O", 0.2076, 0.928, 0.6951], ["O", 0.3929, 0.6627, 0.676], ["Lu", 0.2796, 0.075, 0.0636], ["O", 0.8485, 0.4855, 0.4275], ["O", 0.9825, 0.3516, 0.9801], ["O", 0.9981, 0.6656, 0.3782], ["O", 0.1308, 0.9985, 0.9542], ["Y", 0.9457, 0.9817, 0.9888], ["O", 0.7038, 0.0707, 0.2602], ["O", 0.1817, 0.5947, 0.5126], ["Y", 0.3768, 0.6327, 0.4882], ["O", 0.6155, 0.002, 0.9605], ["O", 0.7787, 0.859, 0.5377], ["O", 0.9568, 0.9478, 0.1749], ["O", 0.5756, 0.76, 0.1088], ["O", 0.974, 0.7847, 0.9942]]}, "structure_after_r2scan": {"lattice_angstrom": [[10.988, -0.176, -0.044], [-0.176, 11.499, -0.026], [-0.044, -0.026, 11.714]], "sites_fractional": [["O", 0.6752, 0.2802, 0.5166], ["Lu", 0.5454, 0.3485, 0.3893], ["Lu", 0.5998, 0.6493, 0.6909], ["O", 0.4332, 0.4493, 0.4946], ["Lu", 0.5523, 0.1415, 0.6049], ["O", 0.9843, 0.7564, 0.5986], ["Y", 0.8921, 0.6374, 0.9035], ["Lu", 0.1721, 0.8067, 0.995], ["O", 0.9919, 0.378, 0.5944], ["Y", 0.3229, 0.3266, 0.6006], ["Lu", 0.4888, 0.1783, 0.8694], ["O", 0.2456, 0.3798, 0.1789], ["O", 0.8345, 0.3111, 0.139], ["O", 0.852, 0.157, 0.9685], ["O", 0.1764, 0.3277, 0.4504], ["Lu", 0.2675, 0.5597, 0.16], ["O", 0.0399, 0.1893, 0.7604], ["O", 0.287, 0.0433, 0.3325], ["Lu", 0.7789, 0.1541, 0.4207], ["O", 0.871, 0.9526, 0.7936], ["O", 0.8613, 0.1126, 0.5902], ["Lu", 0.8009, 0.3581, 0.9646], ["O", 0.3061, 0.8192, 0.4631], ["O", 0.2457, 0.7121, 0.8627], ["O", 0.5075, 0.8891, 0.2975], ["O", 0.423, 0.2005, 0.4676], ["O", 0.1195, 0.8494, 0.2881], ["O", 0.2237, 0.1484, 0.6224], ["O", 0.757, 0.5825, 0.6262], ["Lu", 0.2593, 0.245, 0.3103], ["Y", 0.7972, 0.4073, 0.6051], ["Y", 0.8077, 0.4736, 0.2383], ["O", 0.3609, 0.6502, 0.2938], ["O", 0.6063, 0.2832, 0.9959], ["O", 0.0137, 0.5728, 0.7814], ["O", 0.0684, 0.9762, 0.4894], ["Y", 0.5763, 0.8736, 0.4993], ["O", 0.3962, 0.5239, 0.0245], ["Lu", 0.2766, 0.0044, 0.5208], ["Y", 0.8395, 0.1483, 0.7785], ["O", 0.5748, 0.6808, 0.4759], ["O", 0.5318, 0.5362, 0.8182], ["O", 0.7787, 0.668, 0.2698], ["Y", 0.8184, 0.6729, 0.4712], ["Lu", 0.0448, 0.4767, 0.4303], ["O", 0.9679, 0.1699, 0.3718], ["Y", 0.9656, 0.7519, 0.2038], ["Lu", 0.4418, 0.3491, 0.0925], ["Lu", 0.5225, 0.8924, 0.072], ["O", 0.345, 0.2381, 0.9829], ["Lu", 0.0595, 0.0281, 0.2931], ["Y", 0.1404, 0.6835, 0.6962], ["O", 0.4376, 0.2651, 0.2538], ["Lu", 0.0456, 0.3858, 0.784], ["O", 0.6223, 0.0492, 0.4551], ["O", 0.5074, 0.82, 0.9043], ["Y", 0.0411, 0.3186, 0.1269], ["Y", 0.5776, 0.6598, 0.2822], ["O", 0.3562, 0.0307, 0.864], ["O", 0.8275, 0.3426, 0.7824], ["O", 0.147, 0.1519, 0.1727], ["O", 0.6363, 0.0862, 0.7761], ["Y", 0.5974, 0.6221, 0.9737], ["Lu", 0.4968, 0.0838, 0.3093], ["O", 0.1395, 0.6799, 0.1215], ["O", 0.4601, 0.2583, 0.7153], ["Lu", 0.913, 0.926, 0.6072], ["O", 0.5869, 0.832, 0.6848], ["Lu", 0.1086, 0.7811, 0.4579], ["Lu", 0.1797, 0.0566, 0.7854], ["Y", 0.6972, 0.1473, 0.1003], ["Lu", 0.3169, 0.8392, 0.2763], ["Lu", 0.3457, 0.5508, 0.8385], ["Lu", 0.6802, 0.8977, 0.8336], ["O", 0.7715, 0.5352, 0.0207], ["O", 0.2353, 0.4322, 0.7439], ["O", 0.5986, 0.4706, 0.2554], ["O", 0.7234, 0.7096, 0.8468], ["Lu", 0.395, 0.858, 0.7548], ["O", 0.4409, 0.9823, 0.6091], ["O", 0.4935, 0.0756, 0.1151], ["Y", 0.0456, 0.1981, 0.5504], ["O", 0.3171, 0.8898, 0.0955], ["O", 0.0141, 0.456, 0.248], ["O", 0.2019, 0.8962, 0.694], ["O", 0.3806, 0.6713, 0.68], ["Lu", 0.285, 0.0751, 0.0535], ["O", 0.8401, 0.4708, 0.4264], ["O", 0.0001, 0.3979, 0.9637], ["O", 0.9917, 0.6633, 0.3741], ["O", 0.1233, 0.9932, 0.9584], ["Y", 0.9191, 0.9747, 0.9984], ["O", 0.665, 0.1874, 0.2791], ["O", 0.1714, 0.6051, 0.5221], ["Y", 0.368, 0.6264, 0.4921], ["O", 0.7028, 0.9603, 0.0142], ["O", 0.7778, 0.8578, 0.5004], ["O", 0.9279, 0.9475, 0.183], ["O", 0.5552, 0.7222, 0.1177], ["O", 0.9672, 0.7835, 0.9994]]}, "run_times": ["r²SCAN and HSE06 on the channel's crystal in our DFT code (4 atoms): 11 s on 16 vCPUs (Intel Xeon).", "melt, quench and vibrations of the glass with PET-MAD, 6 runs (100 atoms): 1,246 to 2,812 s each on 4 vCPUs (AMD EPYC).", "r²SCAN relaxation of the glass in our DFT code, 6 runs (100 atoms): 221 to 1,727 s each on 16 vCPUs (AMD EPYC, Intel Xeon).", "levels of the glass in our DFT code, once with HSE06 and twice with dielectric-dependent PBE0, 6 runs (100 atoms): 574 to 1,264 s each on 16 vCPUs (Intel Xeon).", "melt and quench of the insulator on the channel with PET-MAD, 10 runs (277 atoms): 1,015 to 1,578 s each on 16 vCPUs (AMD EPYC).", "r²SCAN relaxation of the stack in our DFT code, 10 runs (367 atoms): 372 to 1,141 s each on 16 vCPUs (Intel Xeon)."]}